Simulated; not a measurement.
{"formula": "TlLaGeS4", "space_group": "P2_1/m", "property": "relaxed structure and formation energy", "method": {"name": "r²SCAN+rVV10", "program": "our DFT code"}, "notes": ["A learned potential took the relaxation's first steps, and DFT finished it. No distortion of lower symmetry was looked for, except any that an order of spins or orbitals brings, so the crystal may be unstable against one.", "The values with spin–orbit coupling rest on a further run, with no atom moved. All the others leave it out. In our tests on six compounds, our DFT code and VASP differed by 0.01 eV per atom on average in the coupling's effect on the formation energy.", "The hull is built from a list of measured and predicted phases of these elements, in the same method. Most of those were relaxed by a learned potential and then loosely by DFT, which in a few left the potential's cell as it was.", "Without spin–orbit coupling, which lowers free atoms of Tl, Pb, Bi and Po, the cohesive energy is too high.", "A label such as S1 counts that element's sites, in the structure's order.", "Our list of phases has no other structure of this formula, so none was compared.", "The gap in r²SCAN+rVV10 is typically 20 to 30% too narrow, by our tests."], "values": {"formation_energy_eV_per_atom": -1.241, "energy_above_hull_meV_per_atom": 0, "cohesive_energy_eV_per_atom": 4.52, "band_gap_eV": 2.32, "gap_is_direct": false, "least_direct_gap_eV": 2.42, "density_g_per_cm3": 5.01, "volume_Å3_per_atom": 25.78, "magnetic_order": "none", "formation_energy_with_spin_orbit_eV_per_atom": -1.216, "band_gap_with_spin_orbit_eV": 2.27, "least_direct_gap_with_spin_orbit_eV": 2.35, "dimensions_of_bonding": 3, "is_polar": false, "nearest_neighbours_Å": {"Ge–S": 2.18, "La–S": 2.9, "Tl–S": 3.22}, "neighbours": {"Tl": "8 S at 3.22 to 3.45 Å", "La": "8 S (6 at 2.90 to 2.98 and 2 at 3.47 Å) and 2 Ge at 3.49 and 3.53 Å [1 more S at 4.07 Å]", "Ge": "4 S (1 at 2.18, 2 at 2.21 and 1 at 2.23 Å) [GeS₄ tetrahedron, angles 102 to 114°]", "S1": "1 Ge at 2.23 Å, 3 La (1 at 2.93 and 2 at 3.47 Å) and 1 Tl at 3.22 Å", "S2": "1 Ge at 2.18 Å, 1 La at 2.90 Å and 3 Tl (1 at 3.24 and 2 at 3.45 Å)", "S3": "1 Ge at 2.21 Å, 2 La at 2.97 and 2.98 Å and 2 Tl at 3.29 and 3.37 Å"}, "shortest_distances_of_other_pairs_Å": {"Tl–Ge": 3.79}, "lowest_mixture_of_other_formulas": [{"formula": "La2GeS5", "space_group": "P2_1/c", "share_of_atoms": 0.571, "formation_energy_eV_per_atom": -1.79, "structure_is_from": "the Materials Project"}, {"formula": "Tl2GeS3", "space_group": "P-1", "share_of_atoms": 0.429, "formation_energy_eV_per_atom": -0.497, "structure_is_from": "the Materials Project"}], "energy_above_that_mixture_meV_per_atom": -5}, "structure": {"cell": {"a": 6.663, "b": 6.61, "c": 8.598, "beta": 107.6}, "sites": [["Tl", "2e", 0.2347, 0.25, 0.4331], ["La", "2e", 0.2623, 0.25, 0.9426], ["Ge", "2e", 0.713, 0.25, 0.8089], ["S", "2e", 0.9032, 0.25, 0.0716], ["S", "2e", 0.909, 0.25, 0.6462], ["S", "4f", 0.5054, 0.0092, 0.2285]], "relaxed_in": "r²SCAN+rVV10", "before_relaxation": {"source": "a calculated one from the Alexandria database", "space_group": "P2_1/m", "cell": {"a": 6.76, "b": 6.684, "c": 8.827, "beta": 106.49}, "sites": [["Tl", "2e", 0.2366, 0.25, 0.4301], ["La", "2e", 0.2632, 0.25, 0.9426], ["Ge", "2e", 0.721, 0.25, 0.8176], ["S", "2e", 0.9087, 0.25, 0.072], ["S", "2e", 0.9188, 0.25, 0.6575], ["S", "4f", 0.4962, 0.0083, 0.2186]]}}, "notes_on_the_results": {"notes": ["Through its 8 S, Tl shares faces with 2 La, edges with 4 Tl, 2 La and 3 Ge, and corners with 2 Tl, 4 La and 2 Ge. Through its 8 S, La shares faces with 2 Tl, edges with 2 Tl, 4 La and 4 Ge, and corners with 4 Tl and 2 La. Through its 4 S, Ge shares edges with 3 Tl and 4 La, and corners with 2 Tl.", "The formation energy is relative to hcp Tl, double hcp La, diamond Ge and orthorhombic S₈.", "No moments survive from a start with parallel spins.", "The band gap is indirect, from Γ to the zone-boundary point k = (0.5, 0, −0.5). The least direct gap lies at a point near k = (0.07, 0, −0.07). Here k is in the reciprocal axes of the conventional cell."], "on_the_method": {"known_error": "On compounds with a large volume per atom in our tests, it missed measured formation enthalpies by 0.06 eV per atom and volumes by 1.7% on average. Its competing phases and elements may have used any of our builds. Put on one zero, their energies agreed within 0.13 meV per atom in nine of ten, but about one magnetic run in fifty ended in another state."}}, "run_times": {"relaxation_and_ground_state": ["The learned potential PET-MAD, first guess at the structure, which DFT may not use (14 atoms): 16 s on 4 vCPUs (Intel Xeon).", "Our DFT code, r²SCAN+rVV10 single point, 2 runs (14 atoms): 10 s (3×3×3 k-mesh) and 21 s (24 k-points, spin-polarised) on 4 vCPUs (Intel Xeon).", "Our DFT code, r²SCAN+rVV10 relaxation, 2 runs (14 atoms): 8 s (24 k-points, 8 steps) and 8 s (120 k-points, 2 steps) on 16 vCPUs (AMD EPYC).", "Our DFT code, r²SCAN+rVV10 single point with band energies, 2 runs (14 atoms, 24 k-points): 9 s (bands at 75 k-points) and 13 s (bands at 31 k-points) on 16 vCPUs.", "Our DFT code, r²SCAN+rVV10 single point with band energies, 2 runs (14 atoms, 24 k-points): 20 s (bands at 10 k-points) and 24 s (bands at 20 k-points) on 4 vCPUs (Intel Xeon).", "Our DFT code, r²SCAN+rVV10+SOC single point with band energies (14 atoms, 3×3×3 k-mesh, bands at 14 k-points): 20 s on 16 vCPUs (Intel Xeon).", "Together these used 22 vCPU-minutes."]}}